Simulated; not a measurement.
{"formula": "SrNi2Ga2", "space_group": "I4/mmm", "property": "optical response and colour of a metal", "method": {"name": "r²SCAN", "program": "dft", "known_error": "In our tests on 21 metals, its reflectance near 633 nm missed the measured one by 4 percentage points in the median, but by 19 to 28 in copper, TiN and AuAl₂, and in an earlier test by 38 in VN."}, "notes": ["The spectrum is that of independent particles, without local fields or spin–orbit coupling. The free electrons' damping isn't calculated, but taken as 0.1 eV. The transitions between bands are smeared by 0.1 eV, and their lifetimes, which would smooth peaks and dips, are left out.", "A reflectance is a flat surface's at normal incidence, and the colour is that of its mirror reflection in daylight. They and ε are means over polarisations. The film is free-standing and has that mean ε, and the sunlight is AM1.5G. The sphere is far smaller than the wavelength, and a value for a range is a mean over photon energy.", "The lowest plasmon is taken as the first energy at which ε₁ rises through zero with an ε₂ under 2, or under 5 if that zero is sharp. The strongest peak of energy loss can lie far higher. Over 8 eV ε₁ often grazes zero, so the plasmon can be many eV wide, and another zero could have counted. Its energy hasn't been tested against measurement."], "caution": "The crystal's structure or ground state is in some doubt; see the notes after the results.", "structure": {"cell": {"a": 4.151, "c": 10.547}, "sites": [["Sr", "2a", 0, 0, 0], ["Ni", "4d", 0, 0.5, 0.25], ["Ga", "4e", 0, 0, 0.357]], "relaxed_in": "r²SCAN", "starting_structure": "a calculated one from the Open Quantum Materials Database"}, "values": {"unscreened_plasma_energy_of_free_electrons_eV": 5.29, "least_unscreened_plasma_energy_over_polarisations_eV": 4.74, "polarisation_of_plasmon_and_onset": "across c", "lowest_plasmon_eV": 13.16, "interband_onset_eV": null, "reflectance_percent": {"450 nm": 45, "550 nm": 50, "633 nm": 55, "650 nm": 57}, "permittivity_at_633_nm": {"ε1": -5.4, "ε2": 11}, "interband_ε2": {"0.5 eV": 27, "0.75 eV": 18, "1 eV": 17, "1.25 eV": 23, "1.5 eV": 16, "2 eV": 10, "3 eV": 7.1, "5 eV": 4.3}, "plasmonic_quality_−ε1/ε2_at_633_nm": 0.51, "colour_CIELAB": {"L*": 76, "a*": 1, "b*": 5, "C*": 5}, "sunlight_absorbed_by_an_opaque_piece_percent": 39, "daylight_through_a_10_nm_film_percent": 39, "width_of_hyperbolic_range_eV": 0.0, "absorption_of_a_small_sphere_in_water_um2_per_um3": {"400 to 700 nm": 27, "700 to 1350 nm": 7.1}, "mean_interband_ε2_from_800_to_2500_nm": 19}, "ground_state": {"method": "r²SCAN", "program": "dft", "energy_above_hull_meV_per_atom": 49, "magnetic_order": "none"}, "notes_on_the_results": {"notes": ["The free electrons' plasma energy is 5.29 eV (5.5 across c and 4.7 along c). The plasmon is given for light polarised across c, where the crystal conducts best. That polarisation's ε₁ first rises through zero at 5.62 eV, but with an ε₂ of 4.0 that is too damped to count as a plasmon. With such a loss a zero counts only if its width is under a fifth of its energy, and this one's width is more than that energy. The lowest zero that is sharp, or has little loss, is the plasmon at 13.16 eV.", "Up to 8 eV, the mean ε₂ of the transitions between bands has local peaks of 24 at 1.3 eV and 5.1 at 7.3 eV. For light polarised across c, the ε₂ of the transitions between bands is already over 1 at 0.3 eV, the lowest energy that is looked at, so no onset is given. A clear window, in which it stays under 1 just above the plasmon, is looked for only where the plasmon lies under 5 eV.", "At 633 nm, by axis, ε is −7.1 + 12i across c and −2.1 + 7.2i along c. Depending on the polarisation, it reflects 60% across c and 44% along c, a contrast of 16 points.", "The absorption of a small sphere of it in water has no strong, clear peak between 0.5 and 5 eV, but rises to 88 μm² per μm³ by 5 eV. The sphere's plasmon needs ε₁ near −3.5 and a small ε₂.", "From 2.17 eV to 4.13 eV, ε₁ is negative for one polarisation and positive for another, and that is the widest of several such stretches. But to count as hyperbolic it has to be larger in size than ε₂ in both, and no such range is 0.05 eV wide. Within that stretch it comes nearest at 2.90 eV, where ε is −3.5 + 7.1i across c and 3.7 + 7.4i along c.", "The remaining notes are on the crystal's structure and ground state.", "Another structure of this formula, one from Alexandria in space group Fddd, lies 18 meV per atom below the crystal."]}, "run_times": {"this_property": ["r²SCAN single point with independent-particle optics (5 atoms, 800 k-points, 400-point k-mesh for the optics, 82 bands, k·p interpolation between the k-points): 28 s on 4 vCPUs (AMD EPYC)."]}}